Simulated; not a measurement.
{"formula": "TaMnFeGa", "space_group": "F-43m", "property": "plasma frequency and Fermi velocity", "method": {"name": "r²SCAN", "program": "The DFT code and BoltzTraP2 26.3.1", "known_error": "In our tests on 28 metals, its plasma frequencies missed the measured ones by 13% in the median and were mostly too high, most of all in the magnets Fe and FeSn, at 1.7 and 2.6 times the measured."}, "notes": ["BoltzTraP2 interpolated the bands from 120 irreducible k-points. The sums over the Fermi surface are at 300 K, without spin–orbit coupling. The plasma frequency is Drude's, unscreened. All electrons are taken to have one mean free path λ, which isn't calculated. Correlations that make electrons heavier are left out.", "These are the figures of the magnetic order that is given, and can change much with that order.", "The remaining notes are on the crystal's structure and ground state.", "r²SCAN puts the magnetic metals Cr, Fe and Co too low in energy beside many of their compounds, so one that has been made can seem unstable, most of all where that element is among its competing phases.", "r²SCAN can give a metal moments that are too large, or that the real one lacks, and can choose the wrong order."], "values": {"plasma_frequency_eV": 3.1, "rms_fermi_velocity_1e5_m_per_s": 4.29, "resistivity_times_mean_free_path_1e-16_ohm_m2": 23.9, "spin_polarisation_of_current_percent": 85}, "structure": {"cell": {"a": 6.1}, "sites": [["Ta", "4a", 0, 0, 0], ["Mn", "4c", 0.25, 0.25, 0.25], ["Fe", "4d", 0.75, 0.75, 0.75], ["Ga", "4b", 0.5, 0.5, 0.5]], "relaxed_in": "r²SCAN", "starting_structure": "a calculated one from the Open Quantum Materials Database"}, "ground_state": {"method": "r²SCAN", "program": "dft", "energy_above_hull_meV_per_atom": 107, "magnetic_order": "ferrimagnetic"}, "notes_on_the_results": {"notes": ["The mean plasma frequency is 2.97 eV for the majority spin and 0.86 eV for the minority spin, which add in squares. In these sums the two spins have 0.18 and 0.10 states per eV and atom, with root-mean-square velocities of 5.13 and 2.00 × 10⁵ m/s. With one relaxation time, the current's spin polarisation is 85%, in favour of the majority spin."]}, "run_times": {"this_property": ["r²SCAN single point with band energies, 3 runs (4 atoms, 16×16×16 k-mesh, spin-polarised): from 27 s (bands at 56 k-points) to 44 s (bands at 320 k-points) on 4 vCPUs (AMD EPYC), summing to 1.7 min.", "BoltzTraP2, band interpolation and Boltzmann transport, 2 runs (4 atoms, 7 bands): 8 s (56 irreducible k-points) and 8 s (120 irreducible k-points) on 4 vCPUs (Intel Xeon).", "Together these used 7.9 vCPU-minutes."]}}